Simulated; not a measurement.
{"molecule": "TiCpMe", "what": "The cross section and rate for the ionisation of (cyclopentadienyl)(methyl)titanium by electrons, with its polarisability, in the gas", "formula": "C6H8Ti", "ligands": {"Cp": "cyclopentadienyl", "Me": "methyl"}, "about": "Each species is calculated as one molecule in vacuum, in its lowest form found. Molecules are chosen to fill series, and some have never been made.", "series": ["The ions of MCpMe, in the gas", "The ions of TiMeX, in the gas", "The ions of TiCpX, in the gas", "The ions of TiCpₙMe, in the gas", "The ions of TiCp₂₋ₙMeₙ, in the gas", "The ions of TiCpMeₙ, in the gas"], "method": {"structure": "The lowest form found of the neutral, a triplet, from starts that the learned potential OrbMol-v2 proposed. It was relaxed in ωB97X-D3(BJ), in PySCF.", "cross_section": "The binary-encounter-Bethe (BEB) model of Kim and Rudd (Phys. Rev. A 50, 3954), a formula with no fitted constant, on the binding and kinetic energies of Hartree–Fock orbitals from PySCF 2.15.1. Those are in def2-TZVP. The level with the largest share (87%) of the orbital that ωB97X-D3(BJ)'s ion lacks is moved to ωB97M-V's vertical ionisation energy, as is any that lies above that, and the others keep Hartree–Fock's energies, which are often too deep. The rates depend strongly on those levels, so they're rougher than the peak. It's the total over all the ions that a collision gives, but leaves out excitation followed by autoionisation. Orbitals of like energies are listed together. Atoms beyond Ne have that basis uncontracted, and SBKJC core potentials, after Huo and Kim (Chem. Phys. Lett. 319, 576). Ionisation from those cores is left out.", "on_G₀W₀'s_levels": "The same sum, on ωB97X-D3(BJ)'s orbitals in that basis, with their binding energies from PySCF's G₀W₀ (density-fitted, by analytic continuation), and with no level moved. Each estimates a band of the photoelectron spectrum, without spin–orbit coupling, though beyond about 20 eV a real band often breaks up into satellites. Levels that DFT puts deeper than 40 eV only keep DFT's energies, and are marked so. A level's make-up is Löwdin's, in the free atoms' orbitals. Each spin has levels of its own, which only roughly stand for the ion's multiplets.", "dipole_and_polarisability": "ωB97M-V without its VV10 term, in PySCF, with all electrons in x2c-TZVPPall and diffuse functions. The polarisability is the electronic part alone, from the dipole in small static fields."}, "checks_against_measurements": ["On 1 measured peak cross section of a transition metal's compound, BEB on Hartree–Fock's levels is off by 0.30 Å² (2.0%), but that is too few to judge. BEB on G₀W₀'s levels is off by 9.7%.", "The rates, and the cross sections away from the peak, aren't checked.", "On 23 measured first photoelectron bands of transition metals' compounds (mostly closed shells), G₀W₀ is off by a mean of 0.25 eV (2.6%) and at most 0.7 eV, which passes the limit of 5% that was set beforehand. Their deeper levels aren't checked.", "On 16 measured polarisabilities (of hydrides, halides, three metallocenes and OsO4), ωB97M-V is off by a mean of 0.31 Å³ (3.6%), which passes the limit of 6% that was set beforehand, as do its trends. It had no case like this one, so this counts as unchecked."], "vertical_ionisation_energy_eV": {"ωB97M-V": 6.32, "PBE0-D3(BJ)": 6.27, "r²SCAN-D4": 6.23, "B2GP-PLYP-D3(BJ)": 6.29, "CCSD(T)": 6.39}, "Hartree–Fock_orbitals_[binding_eV,kinetic_eV,electrons]": [[7.7, 45.8, 1, "moved to the ionisation energy"], [9.2, 30.2, 4], [9.6, 31.3, 1], [10.2, 61.1, 1], [10.6, 99.0, 1], [13.4, 24.4, 4], [14.5, 36.6, 4], [14.8, 25.9, 2], [15.2, 34.1, 4], [19.4, 26.0, 2], [20.3, 35.6, 4], [23.5, 32.4, 2], [26.3, 41.3, 4], [32.0, 38.8, 2], [46.1, 64.8, 3], [50.0, 64.9, 3], [76.5, 36.8, 1], [79.7, 36.8, 1], [305.4, 435.9, 12]], "BEB_cross_section_Å²": {"8 eV": 0.258, "10 eV": 0.834, "12 eV": 2.01, "15 eV": 3.87, "20 eV": 7.64, "30 eV": 12.9, "50 eV": 17.1, "70 eV": 18.0, "100 eV": 17.4, "200 eV": 13.8, "500 eV": 8.09, "1000 eV": 4.91}, "its_peak": {"eV": 72, "Å²": 18.0}, "BEB_rate_coefficient_for_Maxwellian_electrons_m³_per_s": {"kT = 2 eV": {"value": 1.2e-15, "with_the_methods'_highest_and_lowest_ionisation_energies": [1.1e-15, 1.2e-15]}, "kT = 3 eV": {"value": 6.3e-15, "with_the_methods'_highest_and_lowest_ionisation_energies": [6.2e-15, 6.5e-15]}, "kT = 5 eV": {"value": 3.1e-14, "with_the_methods'_highest_and_lowest_ionisation_energies": [3.1e-14, 3.2e-14]}, "kT = 10 eV": {"value": 1.4e-13, "with_the_methods'_highest_and_lowest_ionisation_energies": [1.4e-13, 1.4e-13]}}, "on_G₀W₀'s_levels": {"G₀W₀_levels_[binding_eV,kinetic_eV,electrons,make-up]": [[6.4, 57.7, 1, "51% Ti 3d, 29% Ti 4s"], [7.4, 96.5, 1, "92% Ti 3d"], [8.7, 33.3, 1, "77% C 2p"], [8.9, 47.8, 1, "62% C 2p, 28% Ti 3d"], [9.2, 33.7, 4, "88% C 2p"], [12.7, 25.1, 4, "57% C 2p, 39% H 1s"], [13.4, 37.1, 4, "78% C 2p"], [13.5, 27.3, 2, "89% C 2p"], [14.0, 34.9, 4, "70% C 2p, 26% H 1s"], [17.7, 26.4, 2, "56% C 2p, 30% H 1s"], [18.2, 36.5, 4, "48% C 2p, 25% C 2s"], [20.5, 33.2, 2, "51% C 2s, 42% H 1s"], [22.7, 42.1, 4, "55% C 2s, 29% C 2p"], [27.1, 39.5, 2, "63% C 2s, 24% C 2p"], [41.6, 64.4, 3, "98% Ti 3p", "DFT's"], [43.3, 64.7, 3, "98% Ti 3p", "DFT's"], [66.9, 36.6, 1, "97% Ti 3s", "DFT's"], [68.5, 36.7, 1, "97% Ti 3s", "DFT's"], [279.5, 435.5, 12, "99% C 1s", "DFT's"]], "BEB_cross_section_Å²": {"8 eV": 0.226, "10 eV": 1.01, "12 eV": 2.27, "15 eV": 4.67, "20 eV": 8.93, "30 eV": 14.9, "50 eV": 19.4, "70 eV": 20.2, "100 eV": 19.5, "200 eV": 15.3, "500 eV": 8.96, "1000 eV": 5.43}, "its_peak": {"eV": 70, "Å²": 20.2}, "BEB_rate_coefficient_for_Maxwellian_electrons_m³_per_s": {"kT = 2 eV": 1.3e-15, "kT = 3 eV": 7.3e-15, "kT = 5 eV": 3.6e-14, "kT = 10 eV": 1.6e-13}, "agreement": "Its first level, at 6.45 eV, is 2% above ωB97M-V's vertical ionisation energy. Its peak is 12% above that on Hartree–Fock's levels, and its rate at kT = 3 eV is 15% above theirs."}, "in_ωB97M-V": {"dipole_moment_D": 1.79, "mean_polarisability_Å³": 15.7}, "atoms_in_ωB97X-D3(BJ)_Å": "Ti 0.000 0.000 0.000; C -0.113 2.210 0.852; C 0.835 1.464 1.605; C 1.910 1.122 0.736; C 1.621 1.659 -0.547; C 0.376 2.329 -0.472; H -1.049 2.624 1.229; H 0.765 1.224 2.667; H 2.808 0.567 1.012; H 2.249 1.573 -1.435; H -0.128 2.836 -1.297; C -0.897 -1.958 -0.246; H -1.984 -1.947 -0.037; H -0.458 -2.724 0.421; H -0.783 -2.341 -1.279", "run_times": ["ωB97X-D3(BJ) relaxations of a neutral species, with its vibrations, and its single points in four functionals and with spin–orbit coupling, and its ions at that structure, its Hartree–Fock orbitals and its dipole in small fields, in PySCF (15 atoms): 1,522 s on 8 vCPUs (AMD EPYC).", "ωB97X-D3(BJ) single points of a neutral and its cation, with the neutral's Hartree–Fock orbitals and G0W0 levels, in PySCF (15 atoms): 224 s on 8 vCPUs (AMD EPYC)."]}